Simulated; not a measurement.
{"formula": "YOF", "space_group": "Pnma", "property": "lattice thermal conductivity", "of": {"temperature_K": 600}, "method": {"name": "the phonons' Boltzmann equation with three-phonon, four-phonon and isotope scattering, and wave-like tunnelling between branches, on forces from r²SCAN", "program": "The DFT code, phono3py 4.13 and FourPhonon 1.3, with our own scripts for the force constants", "known_error": "In our test of r²SCAN near 300 K on 7 crystals with such strongly damped phonons, it was typically a factor of 1.4 from the measured value, and mostly too low."}, "notes": ["The crystal is taken as perfectly ordered, and any mixing of its elements on one kind of site, as in a solid solution, would usually lower the conductivity, and greatly if their masses differ widely.", "The conductivity is a mean over directions, for the perfect lattice as it is at 0 K, whether or not that survives to this temperature.", "The force constants were fitted to the forces in 118 randomly displaced supercells, with Born charges found by perturbation theory with r²SCAN.", "The strongest bonds set the cubic forces' share, which says little of a loosely held atom.", "The carriers' medians are weighted by the heat that each mode carries, and that of the free path needn't be the product of the other two. These medians follow whichever modes still carry the heat, so more scattering can raise them.", "Branches are counted from the lowest at each wavevector.", "The phonons' mesh has 819 wavevectors, and a listed mode's share of the heat is that of all its equivalent wavevectors together. The modes nearest Γ also stand for the longer waves that the mesh misses, so their shares, and those of the lowest frequencies, depend on the mesh.", "Tunnelling between branches is in the conductivity, and is left out of the shares of the heat and of the medians.", "The grains' walls are taken to scatter every phonon. The values by axis within one grain have the bulk crystal's tunnelling.", "Wavevectors q are in the reciprocal axes of the conventional cell.", "The remaining notes are on the crystal's structure and ground state.", "The gap in r²SCAN is typically 20 to 30% too narrow, by our tests."], "caution": "Some of these results are doubtful; see the notes after them.", "values": {"conductivity_W_per_m_K": 4.0, "conductivity_by_axis_W_per_m_K": {"a": 3.8, "b": 4.5, "c": 3.9}, "isotopically_pure_conductivity_W_per_m_K": 4.0, "conductivity_in_100_nm_grains_W_per_m_K": 3.4, "conductivity_by_axis_within_one_100_nm_grain_W_per_m_K": {"a": 3.1, "b": 3.7, "c": 3.4}, "frequency_below_which_heat_is_carried_in_100_nm_grains_cm-1": {"50%": 110, "90%": 283}, "percent_of_heat_by_the_lowest_three_branches_in_100_nm_grains": 55, "lattice_thermal_diffusivity_mm2_per_s": 1.3, "isochoric_heat_capacity_MJ_per_m3_K": 3.02, "heat_carriers": {"median_free_path_nm": 8.4, "median_speed_km_per_s": 3.4, "median_lifetime_ps": 2.1, "percent_of_heat_capacity_that_carries_half_the_heat": 1.3}, "frequency_below_which_heat_is_carried_cm-1": {"50%": 90, "90%": 263}, "percent_of_heat_by_frequency_cm-1": {"0 to 50": 25, "50 to 100": 29, "100 to 150": 18, "150 to 200": 12, "200 to 250": 4, "250 to 300": 5, "300 to 350": 3, "over 350": 4}, "percent_of_heat_by_branch": {"1": 17, "2": 26, "3": 20, "4": 4, "5": 5, "6": 2, "7 to 36": 26}, "modes_that_carry_the_most_heat": [{"branch": 3, "at": "q = (1/7, 1/13, 0)", "equivalent_wavevectors": 4, "frequency_cm-1": 68, "speed_km_per_s": 7.2, "lifetime_ps": 10, "percent_of_heat": 3.2}, {"branch": 3, "at": "q = (0, 1/13, 0)", "equivalent_wavevectors": 2, "frequency_cm-1": 47, "speed_km_per_s": 6.8, "lifetime_ps": 17, "percent_of_heat": 2.9}, {"branch": 2, "at": "q = (1/7, 0, 0)", "equivalent_wavevectors": 2, "frequency_cm-1": 29, "speed_km_per_s": 4.5, "lifetime_ps": 40, "percent_of_heat": 2.6}, {"branch": 2, "at": "q = (0, 1/13, 0)", "equivalent_wavevectors": 2, "frequency_cm-1": 31, "speed_km_per_s": 4.4, "lifetime_ps": 34, "percent_of_heat": 2.5}, {"branch": 2, "at": "q = (1/7, 1/13, 1/9)", "equivalent_wavevectors": 8, "frequency_cm-1": 48, "speed_km_per_s": 4.2, "lifetime_ps": 10, "percent_of_heat": 2.0}, {"branch": 3, "at": "q = (0, 0, 1/9)", "equivalent_wavevectors": 2, "frequency_cm-1": 50, "speed_km_per_s": 7.1, "lifetime_ps": 10, "percent_of_heat": 1.9}, {"branch": 3, "at": "q = (1/7, 1/13, 1/9)", "equivalent_wavevectors": 8, "frequency_cm-1": 78, "speed_km_per_s": 6.6, "lifetime_ps": 4.0, "percent_of_heat": 1.9}, {"branch": 3, "at": "q = (1/7, 0, 0)", "equivalent_wavevectors": 2, "frequency_cm-1": 42, "speed_km_per_s": 6.6, "lifetime_ps": 12, "percent_of_heat": 1.7}], "heat_capacity_weighted_anharmonic_linewidth_percent_of_frequency": 5.5, "cubic_forces_at_classical_thermal_displacements_percent_of_harmonic": 20, "four_phonon_percent_of_heat_carrying_phonons_scattering": 10, "tunnelling_percent_of_conductivity": 17}, "structure": {"cell": {"a": 7.617, "b": 3.798, "c": 5.41}, "sites": [["Y", "4c", 0.128, 0.25, 0.2118], ["O", "4c", 0.3605, 0.25, 0.4831], ["F", "4c", 0.3939, 0.25, 0.9834]], "relaxed_in": "r²SCAN", "starting_structure": "a calculated one from the Open Quantum Materials Database"}, "ground_state": {"method": "r²SCAN", "program": "dft", "energy_above_hull_meV_per_atom": 13, "magnetic_order": "none"}, "notes_on_the_results": {"notes": ["The conductivity would be 10% higher without four-phonon scattering, and unchanged in the relaxation-time approximation.", "Our own correction for the longest sound waves, which phono3py's mesh samples poorly, gives 10% of the conductivity.", "Tunnelling isn't calculated again for the mean values without four-phonon scattering, with one isotope of each element and in grains, but is held at 0.67 W/(m K).", "By the fitted force constants, the lowest optical mode at Γ is 118 cm⁻¹, with 72% of its kinetic energy on Y, 18% on F and 10% on O; and the lowest mode of the waves that double the cell, at q = (1/2, 0, 0), is 73 cm⁻¹, moving the atoms mostly along c, with 73% of its kinetic energy on Y, 15% on F and 12% on O.", "At 600 K its phonons are strongly damped. Heat then also shifts their frequencies, which is left out, and can change the value by a third or more.", "A separate calculation of its harmonic spectrum, by frozen waves, found no imaginary mode at its own wavevectors.", "The remaining notes are on the crystal's structure and ground state.", "The crystal lies 13 meV per atom above another structure of this formula, a measured one (COD 2106385) in space group R-3m."]}, "run_times": {"this_property": ["Drawing of randomly displaced supercells: 2 s on 4 vCPUs (AMD EPYC).", "r²SCAN single point, 74 runs: from 9 s (48 atoms, 4 k-points) to 31 s (48 atoms, 2×2×2 k-mesh) on 4 vCPUs (AMD EPYC), summing to 21 min.", "r²SCAN single point, 48 runs (60 atoms): from 7 s to 15 s (both of those: 2×2×2 k-mesh) on 16 vCPUs (AMD EPYC), summing to 8.5 min.", "r²SCAN DFPT permittivity and Born charges with their ground state (12 atoms, 60 k-points, further k-points of its own for the field's response): 7 s on 16 vCPUs (AMD EPYC).", "phono3py and FourPhonon, phonon Boltzmann transport with three-phonon scattering and randomly sampled four-phonon processes, after a fit of force constants to given forces (12 atoms, 819 three-phonon q-points): 3.4 min on 16 vCPUs (Intel Xeon).", "Together these used 4.6 vCPU-hours."]}}